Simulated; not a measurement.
{"formula": "ZrO2", "space_group": "P4_2/nmc", "property": "relaxed structure and ground state", "method": {"name": "PBE+D3", "program": "dft", "in_general": "The crystal is relaxed with density functional theory in a plane-wave PAW code, using PBE+D3, with spin. That is PBE, a GGA functional, with the D3(BJ) correction for dispersion forces. DFT starts from a learned potential's guess (PET-MAD or PET-OMat) where that lies near the starting structure, and from the starting structure too where the guess goes far. A few collinear magnetic orders are tried wherever a moment survives, and the relaxation keeps the starting symmetry unless such an order lowers it. All this is at 0 K, for perfectly ordered crystals, without zero-point energy, spin–orbit coupling or a Hubbard U."}, "values": {"volume_Å3_per_atom": 11.29, "density_g_per_cm3": 6.04, "formation_energy_eV_per_atom": -3.458, "band_gap_eV": 4.05, "least_direct_gap_eV": 4.16, "magnetic_order": "none"}, "structure": {"origin_choice": 2, "cell": {"a": 3.601, "c": 5.223}, "sites": [["Zr", "2a", 0.75, 0.25, 0.75], ["O", "4d", 0.25, 0.25, 0.0522]], "relaxed_in": "PBE+D3", "starting_structure": "a calculated one from the Materials Project", "before_relaxation": {"space_group": "P4_2/nmc", "origin_choice": 2, "cell": {"a": 3.6, "c": 5.225}, "sites": [["Zr", "2a", 0.75, 0.25, 0.75], ["O", "4d", 0.25, 0.25, 0.0518]]}}, "notes_on_the_results": {"notes": ["Relaxed ZrO₂: space group P4_2/nmc, 6 atoms in the primitive cell, 11.29 Å³ per atom, 6.04 g/cm³", "Neighbours: Zr has 8 O (4 at 2.08 and 4 at 2.39 Å) [distorted ZrO₈ cube]. O has 4 Zr (2 at 2.08 and 2 at 2.39 Å, the nearest two 120° apart). The shortest Zr–Zr distance is 3.60 Å.", "Formation energy: −3.458 eV per atom, from hcp Zr (space group P6_3/mmc) and O₂ molecules.", "Magnetism: no moments survive from a start with parallel spins.", "Band gap (PBE+D3): 4.05 eV, indirect, from a point near k = (0.22, 0.22, 0) to Γ. The least direct gap is 4.16 eV, at Γ. Here k is in the reciprocal axes of the conventional cell."]}, "run_times": {"this_calculation": ["PBE+D3 single point, 2 runs (6 atoms): 2 s (150 k-points, spin-polarised) and 2 s (500 k-points) on 4 vCPUs (AMD EPYC).", "PBE+D3 relaxation (6 atoms, 150 k-points, 6 steps): 3 s on 4 vCPUs (AMD EPYC).", "PBE+D3 single point with band energies, 2 runs (6 atoms, 150 k-points): 1 s (bands at 19 k-points) and 2 s (bands at 98 k-points) on 4 vCPUs (AMD EPYC).", "s-dftd3, D3 dispersion energies at several volumes (6 atoms): 1 s on 4 vCPUs (AMD EPYC).", "Together these used 44 vCPU-seconds."]}}